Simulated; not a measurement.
{"formula": "ScMg3Pd3", "space_group": "R3m", "property": "orbital make-up of the electronic states", "method": {"name": "r²SCAN, with Löwdin's projections of the states", "program": "our DFT code", "known_error": "In our tests on 61 crystals, our DFT code and VASP agreed within 0.05 eV on a centre and 1 point on a share nine times in ten, but another choice of orbitals often changes a share by 10 to 60% of itself, and typically moves a centre by 0.1 eV, or by 0.3 for an early metal's d and 0.7 for a metal's p."}, "notes": ["Our DFT code projects the states on free atoms' orbitals, made orthogonal by Löwdin's method, and our own script averages over energy, so counts and shares are approximate.", "A shell's centre is the mean energy of the middle 80% of its filled states, over all its element's atoms, and its marks are the means around their 10% and 90% points. Its count includes its share of the bonds, so a formally empty shell has one too.", "Energies are from the Fermi level, and states are counted down to −12 eV, or −17 for Sc 3d. A shell may have gaps between its marks, so its centre is a mean and needn't be a level. Weight in a distant band can pull a mark far out, and the centre too.", "Densities of states are of both spins, and are converged to about 5%, except beside narrow peaks and in dips. Those at the Fermi level are averaged over about 0.1 eV, so beside a steep edge they take in its tail.", "The d shell of Sc is wide enough to take in part of the neighbours' states, so its weight in the filled states and at the Fermi level can be too high."], "caution": "Some of these results are doubtful; see the notes after them.", "values": {"filled_shells": {"Sc 3d": {"electrons_per_atom": 1.8, "centre_eV": -2.59, "lower_mark_eV": -4.7, "upper_mark_eV": -0.3}, "Pd 4d": {"electrons_per_atom": 9.5, "centre_eV": -3.62, "lower_mark_eV": -4.6, "upper_mark_eV": -2.6}}, "states_at_the_fermi_level_per_eV_per_atom": 0.33, "mean_states_per_eV_per_atom_in_ranges_from_the_fermi_level": {"−1.5 to 0 eV": 0.33, "−0.3 to 0 eV": 0.35, "0 to 0.3 eV": 0.28, "0 to 1.5 eV": 0.68}, "shares_at_the_fermi_level_percent": {"Sc 3d": 28, "Pd 4d": 15, "the rest": 58}, "states_at_the_fermi_level_per_eV_per_atom_of_its_element": {"Sc 3d": 0.64, "Pd 4d": 0.11}}, "structure": {"cell": {"a": 8.933, "c": 5.503}, "sites": [["Sc", "3a", 0, 0, 0], ["Mg", "9b", 0.1425, 0.8575, 0.4493], ["Pd", "9b", 0.1669, 0.8331, 0.9249]], "relaxed_in": "r²SCAN", "starting_structure": "a calculated one from the Alexandria database"}, "ground_state": {"method": "r²SCAN", "program": "our DFT code", "energy_above_hull_meV_per_atom": 81, "magnetic_order": "none"}, "notes_on_the_results": {"notes": ["Within 1.5 eV of the Fermi level the density of states, per eV and atom and averaged over about 0.1 eV, is highest (1.21) at the upper end of that range. Within 1.5 eV of the Fermi level it is lowest (0.25) at −1.25 eV.", "The rest of the states lies in shells that aren't named, such as most elements' outer s, or in no orbital, as between the atoms. At the Fermi level it is so large that the named shells are a poor description. Most metals' empty p shells aren't projected on, so their neighbours' counts and shares take in part of that weight."]}, "run_times": {"this_property": ["Our DFT code, r²SCAN single point with density of states (7 atoms, 8×8×8 k-mesh, 15×15×15 k-mesh for the density of states): 23 s on 16 vCPUs (AMD EPYC)."]}}